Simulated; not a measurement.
{"formula": "Mn3PtTe8", "space_group": "R-3m", "property": "one free layer's structure and bands, and the energy to peel it off the crystal", "method": {"name": "r²SCAN+rVV10", "program": "dft", "known_error": "Layers with moments or a Hubbard U are all but untested against measurement, and in our tests of r²SCAN+rVV10 on others its exfoliation energies lay within the wide scatter of measurements for three crystals and 35% under the one measurement for a fourth, and of gapless layers only graphene has been compared, whose work function it put 0.3 eV too low."}, "notes": ["Energies are for each Å² that the layer has in the crystal.", "The layer's values leave out spin–orbit coupling.", "The free layer keeps the order of spins that it has within the crystal, and no other was tried.", "r²SCAN can give a metal moments that the real one lacks, so the layer's may be false, and so may the bands that it has with them.", "The shortest contact between the crystal's layers is Te–Te.", "The layer was relaxed with about 14 Å of vacuum between its images, keeping its symmetry, and wasn't tested for distortions or unstable vibrations. Its cell is converged to about 0.3% by its stress, with any steps made between relaxations in fixed cells.", "The space group and the ground state are the bulk crystal's, as are the sizes of the errors in the later notes, though their warnings about the method hold for the layer too.", "The remaining notes are on the crystal's structure and ground state.", "r²SCAN+rVV10 can give a metal moments that are too large, or that the real one lacks, and can choose the wrong order."], "caution": "Some of these results are doubtful; see the notes after them.", "structure": {"free_layer": {"layer_group_in_its_standard_setting": "p-3m1", "cell": {"a": 7.638, "b": 7.638, "gamma": 120.0}, "columns": ["element", "x", "y", "height_Å", "moment_within_its_sphere_μB"], "atoms": [["Mn", 0.0, 0.5, 0.0, 3.57], ["Mn", 0.5, 0.0, 0.0, 3.57], ["Mn", 0.5, 0.5, 0.0, 3.57], ["Pt", 0.0, 0.0, 0.0, 0.01], ["Te", 0.3333, 0.6667, -1.561, -0.2], ["Te", 0.3297, 0.1648, -1.557, -0.12], ["Te", 0.8352, 0.1648, -1.557, -0.12], ["Te", 0.8352, 0.6703, -1.557, -0.12], ["Te", 0.1648, 0.3297, 1.557, -0.12], ["Te", 0.1648, 0.8352, 1.557, -0.12], ["Te", 0.6703, 0.8352, 1.557, -0.12], ["Te", 0.6667, 0.3333, 1.561, -0.2]], "relaxed_in": "r²SCAN+rVV10"}, "bulk_crystal": {"cell": {"a": 7.774, "c": 18.574}, "sites": [["Mn", "9d", 0.5, 0, 0.5], ["Pt", "3b", 0, 0, 0.5], ["Te", "6c", 0, 0, 0.2487], ["Te", "18h", 0.168, 0.832, 0.0856]], "relaxed_in": "r²SCAN+rVV10", "starting_structure": "a calculated one from the Alexandria database"}}, "values": {"exfoliation_energy_meV_per_Å2": 23.0, "exfoliation_energy_meV_per_atom": 100, "exfoliation_energy_from_a_better_stacking_meV_per_Å2": 25.1, "layer_band_gap_eV": 0.0, "layer_states_at_fermi_level_per_eV_per_atom": 0.38, "layer_work_function_eV": 4.83, "layer_magnetic_order": "ferromagnetic", "layer_net_moment_μB_per_formula_unit": 9.25, "layer_thickness_between_outermost_nuclei_Å": 3.12, "layer_strain_when_freed_percent": -1.7, "layer_spacing_in_the_crystal_Å": 6.19, "shortest_contact_between_layers_Å": 3.87}, "ground_state": {"method": "r²SCAN+rVV10", "program": "dft", "energy_above_hull_meV_per_atom": 36, "magnetic_order": "ferromagnetic"}, "notes_on_the_results": {"notes": ["By an estimate from runs of rigid layers, the crystal would gain 2.1 meV/Å² by sliding its layers to another stacking."]}, "run_times": {"this_property": ["r²SCAN+rVV10 single point, 10 runs (12 atoms, spin-polarised): from 11 s (64 k-points, cell with vacuum) to 2.1 min (539 k-points) on 16 vCPUs, summing to 9.2 min.", "r²SCAN+rVV10 relaxation in a fixed cell, 5 runs (12 atoms, 49 k-points, spin-polarised, cell with vacuum): from 16 s (5 steps) to 35 s (6 steps) on 16 vCPUs, summing to 2.0 min.", "r²SCAN+rVV10 single point with band energies (12 atoms, 64 k-points, bands at 51 k-points, spin-polarised, cell with vacuum): 1.7 min on 16 vCPUs (Intel Xeon).", "Together these used 3.4 vCPU-hours."]}}